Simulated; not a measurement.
{"formula": "CaYAuZn", "space_group": "F-43m", "property": "optical response and colour of a metal", "method": {"name": "r²SCAN", "program": "dft", "known_error": "In our tests on 21 metals, its reflectance near 633 nm missed the measured one by 4 percentage points in the median, but by 19 to 28 in copper, TiN and AuAl₂, and in an earlier test by 38 in VN."}, "notes": ["The spectrum is that of independent particles, without local fields or spin–orbit coupling. The free electrons' damping isn't calculated, but taken as 0.1 eV. The transitions between bands are smeared by 0.1 eV, and their lifetimes, which would smooth peaks and dips, are left out.", "A reflectance is a flat surface's at normal incidence, and the colour is that of its mirror reflection in daylight. They and ε are means over polarisations. The film is free-standing and has that mean ε, and the sunlight is AM1.5G. The sphere is far smaller than the wavelength, and a value for a range is a mean over photon energy. The dip is the lowest clear local minimum from 390 to 750 nm, and its place is only rough.", "r²SCAN puts the filled d bands of Au too high, so any transitions from them begin too low, in a true metal by some tenths of an eV.", "The lowest plasmon is taken as the first energy at which ε₁ rises through zero with an ε₂ under 2, or under 5 if that zero is sharp. The strongest peak of energy loss can lie far higher. Over 8 eV ε₁ often grazes zero, so the plasmon can be many eV wide, and another zero could have counted. Its energy hasn't been tested against measurement."], "structure": {"cell": {"a": 7.164}, "sites": [["Ca", "4a", 0, 0, 0], ["Y", "4b", 0.5, 0.5, 0.5], ["Au", "4c", 0.25, 0.25, 0.25], ["Zn", "4d", 0.75, 0.75, 0.75]], "relaxed_in": "r²SCAN", "starting_structure": "a calculated one from the Open Quantum Materials Database"}, "values": {"unscreened_plasma_energy_of_free_electrons_eV": 4.97, "lowest_plasmon_eV": 12.07, "interband_onset_eV": null, "reflectance_percent": {"450 nm": 41, "550 nm": 40, "633 nm": 45, "650 nm": 47}, "permittivity_at_633_nm": {"ε1": -2.4, "ε2": 7.1}, "dip_in_reflectance": {"wavelength_nm": 570, "reflectance_percent": 39}, "interband_ε2": {"0.5 eV": 103, "0.75 eV": 31, "1 eV": 11, "1.25 eV": 7.1, "1.5 eV": 6.6, "2 eV": 6.9, "3 eV": 10, "5 eV": 5.9}, "plasmonic_quality_−ε1/ε2_at_633_nm": 0.33, "colour_CIELAB": {"L*": 70, "a*": 2, "b*": 0, "C*": 2}, "sunlight_absorbed_by_an_opaque_piece_percent": 36, "daylight_through_a_10_nm_film_percent": 46, "absorption_of_a_small_sphere_in_water_um2_per_um3": {"400 to 700 nm": 27, "700 to 1350 nm": 8.1}, "mean_interband_ε2_from_800_to_2500_nm": 24}, "ground_state": {"method": "r²SCAN", "program": "dft", "energy_above_hull_meV_per_atom": 68, "magnetic_order": "none"}, "notes_on_the_results": {"notes": ["The mean ε₁ first rises through zero at 2.21 eV, but with an ε₂ of 8.4 that is too damped to count as a plasmon. The lowest zero that is sharp, or has little loss, is the plasmon at 12.07 eV.", "Up to 8 eV, the mean ε₂ of the transitions between bands has local peaks of 10 at 3.0 eV, 6.4 at 5.1 eV, 5.4 at 6.1 eV and 4.6 at 6.9 eV. It is already over 1 at 0.3 eV, the lowest energy that is looked at, so no onset is given. A clear window, in which it stays under 1 just above the plasmon, is looked for only where the plasmon lies under 5 eV.", "Between 0.5 and 5 eV, a small sphere of it in water absorbs with its most prominent peak at 3.94 eV, where its cross-section for each volume is 67 μm² per μm³ and ε is −1.1 + 5.1i. The sphere's plasmon needs ε₁ near −3.5 and a small ε₂."]}, "run_times": {"this_property": ["r²SCAN single point with independent-particle optics (4 atoms, 9×9×9 k-mesh, 64 bands, k·p interpolation between the k-points): 22 s on 4 vCPUs (AMD EPYC)."]}}